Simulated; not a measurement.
{"formula": "ZrTaCo", "space_group": "Fmmm", "property": "relaxed structure and formation energy", "method": {"name": "r²SCAN", "program": "dft", "known_error": "On alloys and other crystals with few anions or none in our tests, it missed measured formation enthalpies by 0.05 eV per atom and volumes by 1.5% on average. Its competing phases and elements may have used any of our builds. Put on one zero, their energies agreed within 0.13 meV per atom in nine of ten, but about one magnetic run in fifty ended in another state."}, "notes": ["A learned potential took the relaxation's first steps, and DFT finished it. No distortion of lower symmetry was looked for, except any that an order of spins or orbitals brings, so the crystal may be unstable against one.", "The values with spin–orbit coupling rest on a further run, with no atom moved. All the others leave it out.", "The hull is built from a list of measured and predicted phases of these elements, in the same method. Most of those were relaxed by a learned potential and then loosely by DFT, which in a few left the potential's cell as it was.", "In our tests the cohesive energies of 22 transition metals missed by 0.4 eV per atom on average, and a compound carries its elements' errors in proportion.", "The states at the Fermi level are averaged over about 0.1 eV.", "The formation energy is relative to ω-Zr (lower in r²SCAN than its usual form), bcc Ta and ferromagnetic fcc Co (lower in r²SCAN than its usual form).", "Our list of phases has no other structure of this formula, so none was compared.", "r²SCAN puts the magnetic metals Cr, Fe and Co too low in energy beside many of their compounds, so one that has been made can seem unstable, most of all where that element is among its competing phases. In our tests, the formation energies of CoSb, Co₂P, Zr₂Co, HfCo₂, FeGe, FeSi and Cr₃Si lay about 0.1 to 0.2 eV per atom above measured ones, but those of Pt's alloys with Cr or Fe (CrPt₃, FePt, FePt₃ and Fe₃Pt) lay about as far below."], "structure": {"cell": {"a": 5.185, "b": 8.514, "c": 8.993}, "sites": [["Zr", "8h", 0, 0.1676, 0], ["Ta", "8i", 0, 0, 0.3373], ["Co", "8f", 0.25, 0.25, 0.25]], "relaxed_in": "r²SCAN", "before_relaxation": {"source": "a calculated one from the Open Quantum Materials Database", "space_group": "Fmmm", "cell": {"a": 5.191, "b": 8.675, "c": 8.949}, "sites": [["Zr", "8h", 0, 0.1651, 0], ["Ta", "8i", 0, 0, 0.3373], ["Co", "8f", 0.25, 0.25, 0.25]]}}, "values": {"formation_energy_eV_per_atom": -0.143, "energy_above_hull_meV_per_atom": 72, "cohesive_energy_eV_per_atom": 6.27, "band_gap_eV": 0.0, "states_at_fermi_level_per_eV_per_atom": 0.81, "unenhanced_sommerfeld_coefficient_mJ_per_K2_per_mol_of_atoms": 1.91, "density_g_per_cm3": 11.08, "volume_Å3_per_atom": 16.54, "magnetic_order": "none", "list_of_orders": [{"order": "spins opposed in all of the Co–Co pairs at 4.26 Å (0.2 μB on Co)", "energy_meV_per_magnetic_atom": -0.6}, {"order": "no moments", "energy_meV_per_magnetic_atom": 0}], "formation_energy_with_spin_orbit_eV_per_atom": -0.151, "band_gap_with_spin_orbit_eV": 0.0, "states_at_fermi_level_with_spin_orbit_per_eV_per_atom": 0.77, "dimensions_of_bonding": 3, "is_polar": false, "nearest_neighbours_Å": {"Co–Co": 2.59, "Ta–Co": 2.61, "Zr–Co": 2.69}, "neighbours": {"Zr": "4 Co at 2.69 Å, 3 Zr (1 at 2.85 and 2 at 2.95 Å) and 8 Ta (2 at 3.19, 4 at 3.30 and 2 at 3.35 Å)", "Ta": "4 Co at 2.61 Å, 3 Ta (1 at 2.93 and 2 at 3.03 Å) and 8 Zr (2 at 3.19, 4 at 3.30 and 2 at 3.35 Å)", "Co": "2 Co at 2.59 Å, 4 Ta at 2.61 Å and 4 Zr at 2.69 Å"}, "lowest_mixture_of_other_formulas": [{"formula": "ZrCo", "space_group": "Pm-3m", "share_of_atoms": 0.667, "formation_energy_eV_per_atom": -0.318, "structure_is_from": "the Materials Project"}, {"formula": "Ta", "space_group": "P-42_1m", "share_of_atoms": 0.333, "formation_energy_eV_per_atom": -0.01, "lies_below_the_elements_reference": true, "structure_is_from": "the Materials Project"}], "energy_above_that_mixture_meV_per_atom": 72}, "notes_on_the_results": {"notes": ["The relaxed crystal is itself among the listed phases, one from OQMD.", "No state is clearly lower than this one, of those found from 11 collinear starts. The list's distances and energies, per Co, are from rougher runs with fewer k-points, on the structure relaxed from parallel spins. With the two compared states relaxed and with the full k-points, the lowest of them lies 0.3 meV per Co below this state, which is too little to count."]}, "run_times": {"relaxation_and_ground_state": ["The learned potential PET-OMat, first guess at the structure, which DFT may not use (6 atoms): 11 s on 4 vCPUs (AMD EPYC).", "r²SCAN single point, 14 runs: from 8 s (6 atoms, 7×7×7 k-mesh, light settings) to 35 s (12 atoms, 180 k-points, spin-polarised, light settings) on 4 vCPUs (AMD EPYC), summing to 4.7 min.", "r²SCAN single point, 3 runs (12 atoms, spin-polarised): from 18 s (180 k-points, light settings) to 27 s (432 k-points) on 16 vCPUs, summing to 64 s.", "r²SCAN relaxation (6 atoms, 360 k-points, 8 steps): 19 s on 4 vCPUs (AMD EPYC).", "r²SCAN single point with band energies (6 atoms, 8×8×8 k-mesh, bands at 367 k-points): 7 s on 16 vCPUs (AMD EPYC).", "r²SCAN single point with density of states (6 atoms, 6×6×6 k-mesh, 12×12×12 k-mesh for the density of states): 14 s on 4 vCPUs (AMD EPYC).", "r²SCAN+SOC single point with density of states (6 atoms, 6×6×6 k-mesh, 12×12×12 k-mesh for the density of states): 21 s on 16 vCPUs (AMD EPYC).", "Together these used 46 vCPU-minutes."]}}